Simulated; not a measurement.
{"property": "energy of a planar fault", "host": "C", "host_structure": "diamond-cubic", "fault": "extrinsic stacking fault on (1 1 1)", "series": ["The extrinsic stacking fault on (1 1 1) in diamond-cubic crystals", "Planar faults in diamond-cubic C"], "definition": "The energy is the excess over the perfect crystal, for each unit of the fault's area.", "method": "r²SCAN, with plane waves and PAW, in a periodic cell of 50 atoms with no vacuum, and one fault in its 51 Å. The stacking defines the structure, so none was searched for. The atoms and the cell relaxed along the normal, keeping the threefold symmetry. The plane waves faded out smoothly about a cutoff of 390 eV, with Gaussian smearing of 0.01 eV, and energies are taken to zero width. It was relaxed on 11×11×1 k-points, and its energy is on 18×18×1. The DFT code's search for lower electronic states ran on each final structure, and included magnetic ones. HSE06, PBEsol and LDA repeated it as single points on r²SCAN's structures, at 390, 390 and 390 eV. The structures were scaled by 0.998 for PBEsol and 0.992 for LDA, which brings the pure host to that functional's own volume. HSE06 took the coarser mesh, and its energies add r²SCAN's change from that to the finer one. TASK gave band edges alone. There is no spin–orbit coupling, and no vibration or temperature. Neighbours are listed out to 1.88 Å, or to 1.22 times the nearest one's distance if that is more.", "known_errors": "Against measured intrinsic, I2 and single Shockley faults in 20 semiconductors, the median error was 10% (6 mJ/m²) in r²SCAN, 11% in HSE06, 18% in PBEsol and 29% in LDA. r²SCAN missed by a factor of 1.7 to 4.6 in ZnO, where it was low, and in GaN, InN, BeO, ZnS and ZnSe, where it was high. Other stackings' energies weren't checked. Cells half as long again moved 14 faults' energies by 1.2 mJ/m² (0.5%) on average, and at most by 9 (2.5%).", "fault_energy_mJ_per_m2": {"r2SCAN": 251, "HSE06": 273, "PBEsol": 203, "LDA": 222}, "agreement": "The methods agree on the sign. They span 70, or 30% of their mean size.", "band_edges": {"about": "These are one-electron levels of the repeated cell, with no exciton. Each shift is from the perfect crystal's edge, aligned by the atoms' potentials midway between faults, and a narrowing over the gap means that the bands overlap. r²SCAN looked for the edges at the crystal's valleys and along lines of the plane's zone, and the other functionals took its best k-points, which are in the cell's first two reciprocal vectors. A share is a level's within 5 Å of a fault's middle, where 20% of the atoms lie. A level that the fault binds weakly or repels depends on the faults' spacing. A shift away from the gap comes from the repetition, and a lone fault has none. Against 12 measured falls of an exciton's energy at stacking faults, HSE06's narrowing had a median error of 23% (0.03 eV). It was within 15% for six of seven faults in 4H-SiC and 78% too large for the (4,1) fault, and 31 to 52% too small in GaN, ZnO and GaAs. Other boundaries' levels weren't checked. Cells half as long again moved five narrowings by 0.02 eV (14%) on average, and more than doubled 3C-SiC's, which is polar.", "HSE06": {"perfect_gap_eV": 5.296, "narrowing_eV": 0.001, "last_filled_level": {"shift_eV": 0.037, "share_near_a_fault": 0.49, "k_in_the_plane": [0.0, 0.0]}, "first_empty_level": {"shift_eV": 0.035, "share_near_a_fault": 0.02, "k_in_the_plane": [0.365, 0.0]}}, "r2SCAN": {"perfect_gap_eV": 4.358, "narrowing_eV": 0.002, "last_filled_level": {"shift_eV": 0.036, "share_near_a_fault": 0.49, "k_in_the_plane": [0.0, 0.0]}, "first_empty_level": {"shift_eV": 0.034, "share_near_a_fault": 0.02, "k_in_the_plane": [0.365, 0.0]}}, "TASK": {"perfect_gap_eV": 4.326, "narrowing_eV": 0.001, "last_filled_level": {"shift_eV": 0.038, "share_near_a_fault": 0.47, "k_in_the_plane": [0.0, 0.0]}, "first_empty_level": {"shift_eV": 0.037, "share_near_a_fault": 0.02, "k_in_the_plane": [0.365, 0.0]}}, "agreement_on_the_narrowing": "Every method is within 0.01 of zero."}, "at_the_fault_r2SCAN": {"energy_for_each_cell_of_the_plane_meV": 85.9, "area_of_that_cell_ang2": 5.49, "on_the_coarser_mesh_mJ_per_m2": 251, "expansion_along_the_normal_ang": 0.056, "before_relaxing_mJ_per_m2": 304, "layers_by_cubic_or_hexagonal_stacking": "ccccccccccchchccccccccccc", "nearest_inequivalent_atoms": [{"element": "C", "height_ang": -5.42, "stacking": "cubic", "neighbours_ang": "4 C at 1.541", "bader_charge_e": 0.0}, {"element": "C", "height_ang": -4.91, "stacking": "cubic", "neighbours_ang": "4 C at 1.541", "bader_charge_e": 0.0}, {"element": "C", "height_ang": -3.37, "stacking": "cubic", "neighbours_ang": "4 C at 1.542", "bader_charge_e": 0.01}, {"element": "C", "height_ang": -2.85, "stacking": "hexagonal", "neighbours_ang": "3 C at 1.543, 1 C at 1.565", "bader_charge_e": -0.01}, {"element": "C", "height_ang": -1.29, "stacking": "hexagonal", "neighbours_ang": "3 C at 1.543, 1 C at 1.565", "bader_charge_e": -0.01}, {"element": "C", "height_ang": -0.77, "stacking": "cubic", "neighbours_ang": "4 C at 1.542", "bader_charge_e": 0.01}]}, "perfect_crystal_r2SCAN": {"space_group": "Fd-3m (227)", "unstrained_cell_to_which_the_indices_refer": {"a_ang": 3.56, "b_ang": 3.56, "c_ang": 3.56, "alpha": 90.0, "beta": 90.0, "gamma": 90.0}, "bulk_modulus_at_fixed_shape_and_sites_GPa": 452, "unstrained_gap_eV": 4.36, "atoms": [{"element": "C", "neighbours_ang": "4 C at 1.541", "bader_charge_e": 0.0}]}, "structure_r2SCAN": {"space_group": "P-3m1 (164)", "cell_ang": [[2.517, 0.0, 0.0], [1.259, 2.18, 0.0], [0.0, 0.0, 51.438]], "atoms_ang": ["C 0.000 0.000 -0.028", "C 0.000 0.000 1.513", "C 2.517 1.453 2.027", "C 2.517 1.453 3.569", "C 1.259 0.727 4.082", "C 1.259 0.727 5.624", "C 0.000 0.000 6.138", "C 0.000 0.000 7.679", "C 2.517 1.453 8.193", "C 2.517 1.453 9.734", "C 1.259 0.727 10.248", "C 1.259 0.727 11.790", "C 0.000 0.000 12.303", "C 0.000 0.000 13.845", "C 2.517 1.453 14.359", "C 2.517 1.453 15.900", "C 1.259 0.727 16.414", "C 1.259 0.727 17.955", "C 0.000 0.000 18.469", "C 0.000 0.000 20.010", "C 2.517 1.453 20.524", "C 2.517 1.453 22.064", "C 1.259 0.727 22.582", "C 1.259 0.727 24.147", "C 2.517 1.453 24.664", "C 2.517 1.453 26.203", "C 0.000 0.000 26.721", "C 0.000 0.000 28.286", "C 2.517 1.453 28.803", "C 2.517 1.453 30.343", "C 1.259 0.727 30.857", "C 1.259 0.727 32.399", "C 0.000 0.000 32.912", "C 0.000 0.000 34.454", "C 2.517 1.453 34.968", "C 2.517 1.453 36.509", "C 1.259 0.727 37.023", "C 1.259 0.727 38.564", "C 0.000 0.000 39.078", "C 0.000 0.000 40.619", "C 2.517 1.453 41.133", "C 2.517 1.453 42.675", "C 1.259 0.727 43.189", "C 1.259 0.727 44.730", "C 0.000 0.000 45.244", "C 0.000 0.000 46.785", "C 2.517 1.453 47.299", "C 2.517 1.453 48.840", "C 1.259 0.727 49.354", "C 1.259 0.727 50.896"]}, "run_times": ["r²SCAN relaxation of the perfect crystal, in the DFT code (2 atoms): 6 s on 8 vCPUs (AMD EPYC).", "r²SCAN relaxation of a fault, with single points of it and of the perfect crystal, in the DFT code (50 atoms): 74 s on 16 vCPUs (AMD EPYC).", "HSE06 single points on r²SCAN's structures, in the DFT code (50 atoms): 249 s on 16 vCPUs (AMD EPYC).", "PBEsol search for the perfect crystal's volume, in the DFT code (2 atoms): 3 s on 8 vCPUs (AMD EPYC).", "PBEsol single points on r²SCAN's structures, in the DFT code (50 atoms): 120 s on 16 vCPUs (Intel Xeon).", "LDA search for the perfect crystal's volume, in the DFT code (2 atoms): 3 s on 8 vCPUs (AMD EPYC).", "LDA single points on r²SCAN's structures, in the DFT code (50 atoms): 44 s on 16 vCPUs (AMD EPYC).", "TASK single points on r²SCAN's structures, in the DFT code (50 atoms): 426 s on 16 vCPUs (Intel Xeon)."]}